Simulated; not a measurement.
{"formula": "Mg2Ga", "space_group": "P-62m", "property": "plasma frequency and Fermi velocity", "method": {"name": "r²SCAN", "program": "The DFT code and BoltzTraP2 26.3.1", "known_error": "In our tests on 28 metals, its plasma frequencies missed the measured ones by 13% in the median and were mostly too high, most of all in the magnets Fe and FeSn, at 1.7 and 2.6 times the measured."}, "notes": ["BoltzTraP2 interpolated the bands from 660 irreducible k-points. The sums over the Fermi surface are at 300 K, without spin–orbit coupling. The plasma frequency is Drude's, unscreened. All electrons are taken to have one mean free path λ, which isn't calculated. Correlations that make electrons heavier are left out."], "values": {"plasma_frequency_eV": 5.45, "rms_fermi_velocity_1e5_m_per_s": 8.54, "resistivity_times_mean_free_path_1e-16_ohm_m2": 15.6, "lowest_plasma_frequency_eV": 3.87, "highest_plasma_frequency_eV": 7.68, "resistivity_times_mean_free_path_along_best_axis_1e-16_ohm_m2": 9.31, "resistivity_times_mean_free_path_along_worst_axis_1e-16_ohm_m2": 23.7}, "structure": {"cell": {"a": 7.707, "c": 3.45}, "sites": [["Mg", "3f", 0.3823, 0, 0], ["Mg", "3g", 0.7229, 0, 0.5], ["Ga", "1a", 0, 0, 0], ["Ga", "2d", "1/3", "2/3", 0.5]], "relaxed_in": "r²SCAN", "starting_structure": "a calculated one from the Alexandria database"}, "ground_state": {"method": "r²SCAN", "program": "dft", "energy_above_hull_meV_per_atom": 0, "magnetic_order": "none"}, "notes_on_the_results": {"notes": ["The plasma frequency is 3.87 eV in the ab plane and 7.68 along c, with a root mean square of 5.45. On their own k-mesh, these sums have 0.31 states per eV and atom at the Fermi level.", "The resistivity times λ is 23.7 × 10⁻¹⁶ Ω m² in the ab plane and 9.31 along c, with a harmonic mean of 15.6."]}, "run_times": {"this_property": ["r²SCAN single point with band energies, 2 runs (9 atoms, 300 k-points): 19 s (bands at 56 k-points) and 23 s (bands at 120 k-points) on 4 vCPUs (AMD EPYC).", "r²SCAN single point with band energies, 5 runs (9 atoms, 300 k-points): from 11 s (bands at 266 k-points) to 19 s (bands at 660 k-points) on 16 vCPUs (AMD EPYC), summing to 70 s.", "BoltzTraP2, band interpolation and Boltzmann transport, 4 runs (9 atoms, 7 bands): from 15 s (56 irreducible k-points) to 17 s (120 irreducible k-points) on 4 vCPUs (AMD EPYC), summing to 64 s.", "Together these used 26 vCPU-minutes."]}}